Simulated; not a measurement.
{"formula": "MgIr2Sn2", "space_group": "P-3m1", "property": "band gap", "method": {"name": "HSE06, without phonons or spin–orbit coupling", "program": "dft", "known_error": "In our tests HSE06 closed several narrow gaps, of up to 0.3 eV, and an optical one of 0.75 eV. A zero can also be false where the real crystal has a lower symmetry."}, "values": {"band_gap_eV": 0.0, "band_gap_with_spin_orbit_eV": null}, "structure": {"cell": {"a": 4.468, "c": 5.435}, "sites": [["Mg", "1a", 0, 0, 0], ["Ir", "2d", "1/3", "2/3", 0.1735], ["Sn", "2d", "1/3", "2/3", 0.6656]], "relaxed_in": "r²SCAN", "starting_structure": "a calculated one from the Alexandria database"}, "ground_state": {"method": "r²SCAN", "program": "dft", "energy_above_hull_meV_per_atom": 24, "band_gap_eV": 0.0, "band_gap_with_spin_orbit_eV": 0.0, "magnetic_order": "none"}, "notes_on_the_results": {"notes": ["HSE06 with spin–orbit coupling wasn't run, since so plain a metal would have no gap with it either.", "The remaining notes are on the crystal's structure and ground state.", "Another structure of this formula, one built by analogy with a form of MgNi₂Sn₂, in space group Pmmn, lies 22 meV per atom below the crystal."]}, "run_times": {"this_property": ["HSE06 single point with band energies (5 atoms, 144 k-points, bands at 1 k-point): 13 s on 16 vCPUs (AMD EPYC)."]}}